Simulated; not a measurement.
{"formula": "Sr2PbV2O8", "space_group": "R3m", "property": "spin–orbit splittings at the band edges", "method": {"name": "r²SCAN with spin–orbit coupling", "program": "dft", "known_error": "In our tests on 11 semiconductors with no atom heavier than tellurium, r²SCAN's split-off energies were typically 5% under the measured ones (in Carrier and Wei, arXiv:cond-mat/0403409), while its gaps are usually too narrow, and its spin splittings have had only one test against measurement (Sakano et al., arXiv:1205.3005)."}, "notes": ["The bands, and so the gap, were made self-consistent with spin–orbit coupling, with no atom moved.", "Coordinates of k are in the reciprocal axes of the conventional cell.", "The remaining notes are on the crystal's structure and ground state.", "In our tests on thirteen oxides of pentavalent V, the gap in r²SCAN was from 13% narrower than the measured one to 30% wider, and more often wider.", "With spin–orbit coupling a gap in r²SCAN is usually too narrow, so it needn't be nearer the real one than the gap without."], "values": {"r²SCAN_gap_without_the_coupling_eV": 3.86, "r²SCAN_gap_with_the_coupling_eV": 3.61, "valence_top_at": "near k = (0.27, 0.27, 0)", "conduction_bottom_at": "near k = (0.25, 0.37, 1)", "valence_spin_splitting_meV": 8, "conduction_spin_splitting_meV": 290}, "structure": {"cell": {"a": 5.637, "c": 20.158}, "sites": [["Sr", "3a", 0, 0, 0], ["Sr", "3a", 0, 0, 0.2007], ["Pb", "3a", 0, 0, 0.4032], ["V", "3a", 0, 0, 0.6061], ["V", "3a", 0, 0, 0.7954], ["O", "3a", 0, 0, 0.5219], ["O", "3a", 0, 0, 0.8792], ["O", "9b", 0.1656, 0.8344, 0.7668], ["O", "9b", 0.1681, 0.8319, 0.301]], "relaxed_in": "r²SCAN", "starting_structure": "a calculated one, made by putting other elements into a structure from the Materials Project or the Crystallography Open Database and relaxing it with the learned potential PET-OMat"}, "ground_state": {"method": "r²SCAN", "program": "dft", "energy_above_hull_meV_per_atom": 4, "magnetic_order": "none"}, "notes_on_the_results": {"notes": ["Without the coupling, neither edge is a threefold level that lies clear of the other bands, so no split-off energy is given.", "Spins at the valence edge: the band's two branches lie 7.9 meV apart. The edge is a valley away from the k-points at which time reversal makes them meet, so it has no linear coefficient.", "Spins at the conduction edge: the band's two branches lie 289 meV apart. The edge is a valley away from the k-points at which time reversal makes them meet, so it has no linear coefficient. Of such points the band comes nearest to the edge at the zone-boundary point k = (0, 0.5, 1), 48 meV higher, near which its branches part by 2αk, with α of 0.52 eV Å along [1 0 0], 0.43 roughly along [1 3 −1], and next to nothing at right angles to both."]}, "run_times": {"this_property": ["r²SCAN+SOC single point with band energies (13 atoms, 4×4×4 k-mesh, with a search for the band edges over many further k-points): 27 s on 16 vCPUs (Intel Xeon)."]}}